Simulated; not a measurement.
{"formula": "Mg2Au8Al", "space_group": "Immm", "property": "electric field gradients and quadrupole couplings", "method": {"name": "r²SCAN", "program": "dft", "known_error": "These runs use's own PAW data, which differ from the ground state's."}, "notes": ["The gradients are for atoms at rest. Vzz is the tensor's principal value of largest size. A coupling is the size of eQVzz/h, for the isotope's tabulated quadrupole moment Q (Stone, IAEA, INDC(NDS)-0833, 2021). A site's number counts its element's sites in the structure's order.", "Spin–orbit coupling is left out, which can move the gradients at and beside Au. In our tests it moved some heavy elements' by next to nothing, and Bi's in Bi₂Se₃ by over half."], "caution": "Some of these results are doubtful; see the notes after them.", "values": {"sites": {"Mg": {"Vzz_1e21_V_per_m2": -1.35, "asymmetry": 0.13, "isotope": "25Mg", "quadrupole_coupling_size_MHz": 6.48, "highest_NQR_line_MHz": 1.94}, "Au1": {"Vzz_1e21_V_per_m2": 13.3, "asymmetry": 0.41, "Vzz_axis": "along b (towards a neighbouring Au)", "isotope": "197Au", "quadrupole_coupling_size_MHz": 175, "highest_NQR_line_MHz": 90.1}, "Au2": {"Vzz_1e21_V_per_m2": -6.46, "asymmetry": 0.13, "Vzz_axis": "along c", "isotope": "197Au", "quadrupole_coupling_size_MHz": 85.4, "highest_NQR_line_MHz": 42.8}, "Au3": {"Vzz_1e21_V_per_m2": 12.0, "asymmetry": 0.52, "Vzz_axis": "at 77° to its shortest bond (to Al)", "isotope": "197Au", "quadrupole_coupling_size_MHz": 158, "highest_NQR_line_MHz": 82.6}, "Al": {"Vzz_1e21_V_per_m2": 3.07, "asymmetry": 0.22, "isotope": "27Al", "quadrupole_coupling_size_MHz": 10.9, "highest_NQR_line_MHz": 3.24}}}, "structure": {"cell": {"a": 4.544, "b": 6.232, "c": 13.649}, "sites": [["Mg", "4i", 0, 0, 0.1905], ["Au", "4g", 0, 0.241, 0], ["Au", "4j", 0.5, 0, 0.3176], ["Au", "8l", 0, 0.2739, 0.3649], ["Al", "2c", 0.5, 0.5, 0]], "relaxed_in": "r²SCAN", "starting_structure": "a calculated one from the Alexandria database"}, "ground_state": {"method": "r²SCAN", "program": "dft", "energy_above_hull_meV_per_atom": 22, "magnetic_order": "none"}, "notes_on_the_results": {"notes": ["At Au1, a coarser mesh of k-points changes the gradient by 6%.", "At Au2, a coarser mesh of k-points changes the gradient by 10%.", "At Au3, a coarser mesh of k-points changes the gradient by 5%.", "By Löwdin's projections in the DFT code, Au1's d orbitals hold 9.75 electrons, and dxy + dx²−y² − (dxz + dyz)/2 − dz² is −0.02, with z along the axis of Vzz; Au2's d orbitals hold 9.78 electrons, and dxy + dx²−y² − (dxz + dyz)/2 − dz² is +0.01, with z along the axis of Vzz; Au3's d orbitals hold 9.75 electrons, and dxy + dx²−y² − (dxz + dyz)/2 − dz² is −0.04, with z along the axis of Vzz. These counts move charge from anions to cations, so they compare only between sites with like neighbours, and to about 0.03 electron. A positive imbalance makes Vzz more positive, but uneven p orbitals, which aren't counted, often outweigh it.", "The gradient at Au1, Au2 and Au3 is less sure than the known error says. Those of linear gold(I) were 11 to 38% too small, and those of square-planar gold(III) up to 1.9 mm/s off, most of all where the measured one is near zero.", "At Mg and Al, a coarser mesh of k-points may change the gradient by up to a quarter, or by 0.04 × 10²¹ V/m² where it is small."]}, "run_times": {"this_property": ["r²SCAN single point with electric field gradients (11 atoms, 960 k-points): 72 s on 4 vCPUs (Intel Xeon).", "r²SCAN single point with electric field gradients on a coarser k-mesh as a check (11 atoms, 480 k-points): 66 s on 4 vCPUs (Intel Xeon).", "r²SCAN single point (11 atoms, 480 k-points): 41 s on 4 vCPUs (AMD EPYC).", "Together these used 12 vCPU-minutes."]}}